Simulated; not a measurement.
{"formula": "Y5PdIn4", "space_group": "P4/mmm", "property": "electric field gradients and quadrupole couplings", "method": {"name": "r²SCAN", "program": "our DFT code", "known_error": "In our tests on 74 crystals, none a known magnet or with a U, 83 quadrupole couplings lay typically 10% from the measured ones, but small ones can be far off, and in four salts with nearly degenerate d orbitals Fe's Mössbauer splittings were mostly 1.6 to 3 times too large."}, "notes": ["The gradients are for atoms at rest. Vzz is the tensor's principal value of largest size. A coupling is the size of eQVzz/h, for the isotope's tabulated quadrupole moment Q (Stone, IAEA, INDC(NDS)-0833, 2021). A site's number counts its element's sites in the structure's order.", "Spin–orbit coupling is left out, which can move the gradients at and beside In. In our tests it moved some heavy elements' by next to nothing, and Bi's in Bi₂Se₃ by over half.", "The gradient at Pd is what is left of large parts that cancel. In our repeats of gradients over 0.3 × 10²¹ V/m² that passed our other checks, our DFT code's and VASP's sizes differed by over a quarter at 3 of 36 sites of Pd and 12 of 55 of Pt.", "The gradients are those of the magnetic state, whose order, uneven filling of the orbitals or slight distortion can give a site a gradient or an asymmetry that the structure's symmetry forbids. Where it makes a site's atoms differ, the largest is given. An NQR line leaves out the hyperfine field of that order, which would split it."], "caution": "Some of these results are doubtful; see the notes after them.", "values": {"sites": {"Y1": {"Vzz_1e21_V_per_m2": 0.59, "asymmetry": 0.0}, "Y2": {"Vzz_1e21_V_per_m2": null}, "Y3": {"Vzz_1e21_V_per_m2": 0.39, "asymmetry": 0.0}, "Pd": {"Vzz_1e21_V_per_m2": 2.48, "asymmetry": 0.0, "isotope": "105Pd", "quadrupole_coupling_size_MHz": 39.6, "highest_NQR_line_MHz": 11.9}, "In1": {"Vzz_1e21_V_per_m2": -10.8, "asymmetry": 0.0, "Vzz_axis": "along c", "isotope": "115In", "quadrupole_coupling_size_MHz": 202, "highest_NQR_line_MHz": 33.6}, "In2": {"Vzz_1e21_V_per_m2": -10.5, "asymmetry": 0.0, "Vzz_axis": "along c", "isotope": "115In", "quadrupole_coupling_size_MHz": 197, "highest_NQR_line_MHz": 32.8}}}, "structure": {"cell": {"a": 3.514, "c": 20.611}, "sites": [["Y", "1a", 0, 0, 0], ["Y", "2g", 0, 0, 0.2084], ["Y", "2g", 0, 0, 0.4165], ["Pd", "1d", 0.5, 0.5, 0.5], ["In", "2h", 0.5, 0.5, 0.1042], ["In", "2h", 0.5, 0.5, 0.3119]], "relaxed_in": "r²SCAN", "starting_structure": "a calculated one from the Alexandria database"}, "ground_state": {"method": "r²SCAN", "program": "our DFT code", "energy_above_hull_meV_per_atom": 46, "magnetic_order": "antiferromagnetic", "kind_of_order_is_decided_in_this_method": false}, "notes_on_the_results": {"notes": ["In 10²¹ V/m², Vzz comes out as +0.43 (asymmetry 0.00) at Y2. That isn't given as a value, since it changes much with the k-points.", "By Löwdin's projections, In1's p orbital along the axis of Vzz holds 0.90 electrons, and the two across it 0.73 each on average; In2's p orbital along the axis of Vzz holds 0.93 electrons, and the two across it 0.74 each on average. These counts move charge from anions to cations, so they compare only between sites with like neighbours, and to about 0.03 electron. In our tests an imbalance of under 0.2 electron followed the gradient poorly.", "At Y1, Y3 and Pd, a coarser mesh of k-points may change the gradient by up to a quarter, or by 0.04 × 10²¹ V/m² where it is small.", "The remaining notes are on the crystal's structure and ground state.", "The magnetic order is undecided, since the lowest states are too close to rank with confidence. DFT often gives a metal weak moments that the real one lacks, so this one's may not be real."]}, "run_times": {"this_property": ["Our DFT code, r²SCAN single point with electric field gradients, 2 runs (20 atoms, spin-polarised): 42 s (392 k-points) and 84 s (196 k-points) on 16 vCPUs (AMD EPYC).", "Our DFT code, r²SCAN single point (20 atoms, 196 k-points, spin-polarised): 82 s on 16 vCPUs (AMD EPYC).", "Together these used 55 vCPU-minutes."]}}